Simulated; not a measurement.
{"formula": "K2Li2US4", "space_group": "C2/m", "property": "Bader charges", "method": {"name": "r²SCAN, with Bader's analysis of the density", "program": "our DFT code", "known_error": "In our tests on over 100 crystals, our DFT code's and VASP's mean charges of an element differed by 0.01 e in the median, and by about 0.3 e at most, in perchlorates, where our DFT code's match a calculation with all the electrons."}, "notes": ["Sites are numbered by element in the order of the structure's list, and are given only where an element's atoms differ by 0.05 e or more.", "A Bader charge is not an oxidation state: in a salt it's usually smaller, and in an alloy it also counts how the atoms share the space.", "Our own script averages the atoms' charges, and gives any maximum of the density on a bond between two like atoms of a non-metal or metalloid to those atoms.", "The values leave out spin–orbit coupling.", "The remaining notes are on the crystal's structure and ground state.", "A partly filled 5f shell has several states in r²SCAN, and a calculation can end in one that is up to 0.1 eV per atom above the lowest, with another gap and another ranking of the magnetic orders.", "The ground state's moments on uranium are the spins alone, without the orbital moments that spin–orbit coupling brings. The real moments on uranium, and their order, may be quite different, or they may vanish.", "r²SCAN puts the filled 5f levels of uranium too high and the empty ones too low, so the real gap may be much wider than r²SCAN's.", "r²SCAN can choose the wrong magnetic order, or give one to a crystal that really has none."], "caution": "The crystal's structure or ground state is in some doubt; see the notes after the results.", "values": {"mean_charges_e": {"K": 0.83, "Li": 0.87, "U": 2.11, "S": -1.38}, "charges_of_unlike_sites_e": {"S1": -1.45, "S2": -1.3}, "mean_basin_volumes_Å3": {"K": 22.0, "Li": 3.4, "U": 19.8, "S": 35.1}}, "structure": {"cell": {"a": 14.751, "b": 4.098, "c": 7.465, "beta": 110.52}, "sites": [["K", "4i", 0.1377, 0, 0.5625], ["Li", "4i", 0.3173, 0, 0.0111], ["U", "2a", 0, 0, 0], ["S", "4i", 0.1955, 0, 0.1685], ["S", "4i", 0.4828, 0, 0.2314]], "relaxed_in": "r²SCAN", "starting_structure": "a calculated one from the Alexandria database"}, "ground_state": {"method": "r²SCAN", "program": "our DFT code", "energy_above_hull_meV_per_atom": null, "magnetic_order": "ferromagnetic", "kind_of_order_is_decided_in_this_method": false}, "notes_on_the_results": {"notes": ["The remaining notes are on the crystal's structure and ground state.", "The magnetic order is undecided, since the lowest states are too close to rank with confidence.", "The gap can differ in other magnetic orders that lie close in energy.", "The f electrons can settle in several states here, and a plain start needn't reach the lowest. So after a first relaxation and search of the magnetic orders, our DFT code searched for it, on coarse settings and with no symmetry imposed. The r²SCAN structure and order were then found again, starting from that search's orbitals, which have less symmetry than the structure that is given, as the final ones may. A lower state may still exist, as in a larger cell. The crystal isn't compared with competing phases, since their orbitals weren't searched in that way. The ground state wasn't run with spin–orbit coupling."]}, "run_times": {"this_property": ["Our DFT code, r²SCAN single point with Bader charges (9 atoms, 200 k-points, spin-polarised): 4.4 min on 4 vCPUs (Intel Xeon)."]}}